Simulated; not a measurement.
{"formula": "Co3In2O8", "space_group": "C2/m", "property": "magnetic moments under pressure", "method": {"name": "r²SCAN+U (U = 2.3 eV on Co), from cells of slightly less and more volume with the shape and atoms relaxed, at 0 K", "program": "dft", "known_error": "In our tests of r²SCAN on three strongly magnetic metals, the net moment's fall with pressure was within 12% of the measured one in two of them, but three times too small in YFe₂, and in 29 crystals whose d ln m/d ln V was 1 or more, another meta-GGA found no magnetic order in half, and typically differed by a factor of two in the rest."}, "notes": ["The remaining notes are on the crystal's structure and ground state.", "r²SCAN+U can choose the wrong magnetic order, or give one to a crystal that really has none."], "caution": "Some of these results are doubtful; see the notes after them.", "values": {"log_moment_slope_with_log_volume": null, "hydrostatic_bulk_modulus_GPa": 198}, "structure": {"cell": {"a": 10.403, "b": 5.724, "c": 4.837, "beta": 109.92}, "sites": [["Co", "2a", 0, 0, 0], ["Co", "4h", 0, 0.2546, 0.5], ["In", "4i", 0.277, 0, 0.8354], ["O", "4i", 0.1006, 0, 0.4116], ["O", "4i", 0.3966, 0, 0.5608], ["O", "8j", 0.1117, 0.2224, 0.8975]], "relaxed_in": "r²SCAN+U (U = 2.3 eV on Co)", "starting_structure": "a calculated one from the Alexandria database"}, "ground_state": {"method": "r²SCAN+U", "program": "dft", "energy_above_hull_meV_per_atom": 55, "magnetic_order": "ferromagnetic", "kind_of_order_is_decided_in_this_method": false}, "notes_on_the_results": {"notes": ["With 2% less and more volume (steps of 0.02 in ln V), and the shape and atoms relaxed, in the same magnetic order, the pressure changes by +4.18 and −3.75 GPa, which is a bulk modulus of 198 GPa. Each 1% of volume changes a by 0.30%, b by 0.33% and c by 0.34%, and the angles too.", "The integral of the spin density's size, which is 0.09 μB per atom, changes by −4.59% when squeezed and by +12.91% when stretched. Those make no single slope, as where the spin state changes. The squeezed side alone gives a d ln m/d ln V of 2.30 and the stretched side 6.45, and neither counts as a result.", "The remaining notes are on the crystal's structure and ground state.", "Another structure of this formula, one from Alexandria in space group C2/m, which starts out like the crystal and relaxes to a lower minimum, lies 9 meV per atom below the crystal.", "The crystal comes out as a metal with its U, which suits insulators: a U favours moments, and an order of charges or orbitals that would open a gap can be missed."]}, "run_times": {"this_property": ["r²SCAN+U relaxation in a fixed cell, 9 runs (13 atoms, 675 k-points, spin-polarised): from 42 s (2 steps) to 86 s (4 steps) on 16 vCPUs (AMD EPYC), summing to 9.0 min."]}}